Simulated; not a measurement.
{"formula": "PbH2F6", "space_group": "C2/c", "property": "electric field gradients and quadrupole couplings", "method": {"name": "r²SCAN+rVV10", "program": "dft", "known_error": "In our tests on 74 crystals, 83 quadrupole couplings of various elements lay typically 10% from the measured ones, and within 25% four times in five, though small ones can be far off."}, "notes": ["The gradients are for atoms at rest. Vzz is the tensor's principal value of largest size. A coupling is the size of eQVzz/h, for the isotope's tabulated quadrupole moment Q (Stone, IAEA, INDC(NDS)-0833, 2021). A site's number counts its element's sites in the structure's order.", "Spin–orbit coupling is left out, which can move the gradients at and beside Pb. In our tests it moved some heavy elements' by next to nothing, and Bi's in Bi₂Se₃ by over half.", "We haven't compared a gradient at Pb with measurement, so the known error doesn't cover it.", "Our tests had no ²H.", "The remaining notes are on the crystal's structure and ground state.", "The gap of a halide in r²SCAN+rVV10 is typically 25 to 35% too narrow, by our tests."], "values": {"sites": {"Pb": {"Vzz_1e21_V_per_m2": -20.5, "asymmetry": 0.26}, "H": {"Vzz_1e21_V_per_m2": 2.85, "asymmetry": 0.04, "Vzz_axis": "towards a neighbouring F", "isotope": "2H", "quadrupole_coupling_size_MHz": 0.197, "highest_NQR_line_MHz": 0.15}, "F1": {"Vzz_1e21_V_per_m2": 12.1, "asymmetry": 0.74}, "F2": {"Vzz_1e21_V_per_m2": 19.6, "asymmetry": 0.38}, "F3": {"Vzz_1e21_V_per_m2": 18.8, "asymmetry": 0.29}}}, "structure": {"cell": {"a": 10.479, "b": 8.131, "c": 4.797, "beta": 106.61}, "sites": [["Pb", "4e", 0, 0.1645, 0.25], ["H", "8f", 0.1283, 0.3363, 0.8005], ["F", "8f", 0.1093, 0.058, 0.6503], ["F", "8f", 0.1075, 0.3743, 0.6001], ["F", "8f", 0.1439, 0.2719, 0.1034]], "relaxed_in": "r²SCAN+rVV10", "starting_structure": "a calculated one from the Alexandria database"}, "ground_state": {"method": "r²SCAN+rVV10", "program": "dft", "energy_above_hull_meV_per_atom": 42, "magnetic_order": "none"}, "notes_on_the_results": {"notes": ["Among the atoms of H, Vzz lies along 2 different directions."]}, "run_times": {"this_property": ["r²SCAN+rVV10 single point with electric field gradients (18 atoms, 200 k-points): 13 s on 16 vCPUs (Intel Xeon)."]}}